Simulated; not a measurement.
{"formula": "C4H8ClCuOS", "space_group": "P2_1/c", "property": "electric field gradients and quadrupole couplings", "method": {"name": "r²SCAN+rVV10", "program": "dft", "known_error": "In our tests on 74 crystals, 83 quadrupole couplings of various elements lay typically 10% from the measured ones, and within 25% four times in five, though small ones can be far off."}, "notes": ["The gradients are for atoms at rest. Vzz is the tensor's principal value of largest size. A coupling is the size of eQVzz/h, for the isotope's tabulated quadrupole moment Q (Stone, IAEA, INDC(NDS)-0833, 2021). A site's number counts its element's sites in the structure's order.", "Our tests had no ²H. Where water or a CH₃, NH₃ or NH₄ group turns, a measured coupling is an average, and can be far smaller.", "The remaining notes are on the crystal's structure and ground state.", "r²SCAN binds monovalent Cu in halides too weakly against divalent Cu and the metal, by 0.3 to 0.5 eV for each Cu atom in our tests against measurement. So it makes the real CuCl, CuBr and CuI unstable, and halides with less Cu too stable.", "r²SCAN+rVV10 puts Cu's and Ag's filled d levels too high, so such a compound's gap is typically 0.6 to 1.1 eV too narrow, and can close."], "caution": "Some of these results are doubtful; see the notes after them.", "values": {"sites": {"Cu": {"Vzz_1e21_V_per_m2": -2.04, "asymmetry": 0.94, "Vzz_axis": "at 16° to its shortest bond (to S)", "isotope": "63Cu", "quadrupole_coupling_size_MHz": 10.8, "highest_NQR_line_MHz": 6.17}, "H1": {"Vzz_1e21_V_per_m2": 2.74, "asymmetry": 0.03, "isotope": "2H", "quadrupole_coupling_size_MHz": 0.189, "highest_NQR_line_MHz": 0.144}, "H2": {"Vzz_1e21_V_per_m2": 2.68, "asymmetry": 0.04, "isotope": "2H", "quadrupole_coupling_size_MHz": 0.185, "highest_NQR_line_MHz": 0.141}, "H3": {"Vzz_1e21_V_per_m2": 2.67, "asymmetry": 0.03, "isotope": "2H", "quadrupole_coupling_size_MHz": 0.185, "highest_NQR_line_MHz": 0.14}, "H4": {"Vzz_1e21_V_per_m2": 2.54, "asymmetry": 0.07, "isotope": "2H", "quadrupole_coupling_size_MHz": 0.176, "highest_NQR_line_MHz": 0.135}, "H5": {"Vzz_1e21_V_per_m2": 2.68, "asymmetry": 0.03, "isotope": "2H", "quadrupole_coupling_size_MHz": 0.185, "highest_NQR_line_MHz": 0.14}, "H6": {"Vzz_1e21_V_per_m2": 2.53, "asymmetry": 0.08, "isotope": "2H", "quadrupole_coupling_size_MHz": 0.175, "highest_NQR_line_MHz": 0.134}, "H7": {"Vzz_1e21_V_per_m2": 2.6, "asymmetry": 0.06, "isotope": "2H", "quadrupole_coupling_size_MHz": 0.18, "highest_NQR_line_MHz": 0.138}, "H8": {"Vzz_1e21_V_per_m2": 2.73, "asymmetry": 0.05, "isotope": "2H", "quadrupole_coupling_size_MHz": 0.189, "highest_NQR_line_MHz": 0.144}, "C1": {"Vzz_1e21_V_per_m2": 3.03, "asymmetry": 0.17}, "C2": {"Vzz_1e21_V_per_m2": 2.97, "asymmetry": 0.2}, "C3": {"Vzz_1e21_V_per_m2": 3.76, "asymmetry": 0.49}, "C4": {"Vzz_1e21_V_per_m2": 3.53, "asymmetry": 0.43}, "O": {"Vzz_1e21_V_per_m2": -18.5, "asymmetry": 0.93, "isotope": "17O", "quadrupole_coupling_size_MHz": 11.4, "highest_NQR_line_MHz": 3.06}, "S": {"Vzz_1e21_V_per_m2": -16.9, "asymmetry": 0.6, "isotope": "33S", "quadrupole_coupling_size_MHz": 28.4, "highest_NQR_line_MHz": 15.0}, "Cl": {"Vzz_1e21_V_per_m2": -6.66, "asymmetry": 0.34, "isotope": "35Cl", "quadrupole_coupling_size_MHz": 13.2, "highest_NQR_line_MHz": 6.7}}}, "structure": {"cell": {"a": 9.166, "b": 6.382, "c": 11.144, "beta": 103.36}, "sites": [["Cu", "4e", 0.0114, 0.0627, 0.142], ["H", "4e", 0.1032, 0.0545, 0.4354], ["H", "4e", 0.2366, 0.2567, 0.489], ["H", "4e", 0.2645, -0.0057, 0.6748], ["H", "4e", 0.2717, 0.5973, 0.8107], ["H", "4e", 0.3289, 0.5161, 0.3382], ["H", "4e", 0.361, 0.1361, 0.1766], ["H", "4e", 0.363, 0.5881, 0.9704], ["H", "4e", 0.5068, 0.1861, 0.7445], ["C", "4e", 0.1943, 0.1463, 0.4141], ["C", "4e", 0.2895, 0.0876, 0.7592], ["C", "4e", 0.3174, 0.0068, 0.3892], ["C", "4e", 0.4028, 0.2414, 0.2551], ["O", "4e", 0.4401, 0.1242, 0.3662], ["S", "4e", 0.112, 0.1966, 0.7788], ["Cl", "4e", 0.159, 0.6523, 0.5425]], "relaxed_in": "r²SCAN+rVV10", "starting_structure": "a measured one from the Crystallography Open Database"}, "ground_state": {"method": "r²SCAN+rVV10", "program": "dft", "energy_above_hull_meV_per_atom": 141, "magnetic_order": "none"}, "notes_on_the_results": {"notes": ["By Löwdin's projections, Cu's d orbitals hold 9.83 electrons, and dxy + dx²−y² − (dxz + dyz)/2 − dz² is +0.03, with z along the axis of Vzz. These counts move charge from anions to cations, so they compare only between sites with like neighbours, and to about 0.03 electron. A positive imbalance makes Vzz more positive, but uneven p orbitals, which aren't counted, often outweigh it.", "Where the asymmetry is near 1, Vzz's sign and axis say little.", "The remaining notes are on the crystal's structure and ground state.", "Its volume ends 7% smaller than in the measured structure from which it began. The calculation leaves out thermal and zero-point expansion."]}, "run_times": {"this_property": ["r²SCAN+rVV10 single point with electric field gradients (64 atoms, 60 k-points): 26 s on 16 vCPUs (AMD EPYC).", "r²SCAN+rVV10 single point (64 atoms, 60 k-points): 33 s on 16 vCPUs (AMD EPYC).", "Together these used 16 vCPU-minutes."]}}